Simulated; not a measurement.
{"formula": "RbTbSe2", "space_group": "R-3m", "property": "relaxed structure and ground state", "method": {"name": "RPBE", "program": "our DFT code", "in_general": "The crystal is relaxed with density functional theory in our DFT code, a plane-wave PAW code, using RPBE, a GGA functional, with spin. DFT starts from a learned potential's guess (PET-MAD or PET-OMat) where that lies near the starting structure, and from the starting structure too where the guess goes far. A few collinear magnetic orders are tried wherever a moment survives, and the relaxation keeps the starting symmetry unless such an order lowers it. All this is at 0 K, for perfectly ordered crystals, without zero-point energy, spin–orbit coupling, a Hubbard U or long-range dispersion forces.", "caveats": ["Holding 4f in the core can leave false steps in formation energy against La and Lu, which keep it in the valence. We haven't measured them in RPBE. A frozen 4f shell overstates the lanthanides' contraction. In our r²SCAN tests against measured cells, insulators' volumes were typically 2% too large with Pr or Nd and 1 to 2% too small with Dy to Tm, against 0.5% too large with Y, La or Lu.", "Our PAW files hold the 4f electrons of Tb in the core, as those of a trivalent ion, so its 4f moments and levels are left out unless a method treats that shell by name."]}, "notes": ["Tb is calculated as trivalent, with its 4f electrons held in the core, so their moment and levels are left out. Its PAW file is pslibrary's, regenerated by Quantum ESPRESSO 7.5's atomic code with an added f projector that was set by agreement with VASP.", "Holding 4f in the core can leave false steps in formation energy against La and Lu, which keep it in the valence. We haven't measured them in RPBE. A frozen 4f shell overstates the lanthanides' contraction. In our r²SCAN tests against measured cells, insulators' volumes were typically 2% too large with Pr or Nd and 1 to 2% too small with Dy to Tm, against 0.5% too large with Y, La or Lu."], "structure": {"cell": {"a": 4.32, "c": 24.428}, "sites": [["Rb", "3a", 0, 0, 0], ["Tb", "3b", 0, 0, 0.5], ["Se", "6c", 0, 0, 0.2311]], "relaxed_in": "RPBE", "starting_structure": "a measured one from the Crystallography Open Database", "before_relaxation": {"space_group": "R-3m", "cell": {"a": 4.22, "c": 23.631}, "sites": [["Rb", "3a", 0, 0, 0], ["Tb", "3b", 0, 0, 0.5], ["Se", "6c", 0, 0, 0.2327]]}}, "values": {"volume_Å3_per_atom": 32.9, "density_g_per_cm3": 5.08, "formation_energy_eV_per_atom": -1.685, "band_gap_eV": 2.12, "least_direct_gap_eV": 2.79, "magnetic_order_without_4f_moments": "none"}, "measured": ["Measured at 153 K: a = 4.220 Å and c = 23.631 Å (Deng et al., Inorganic Chemistry, 2002; COD 4318775). The relaxed volume is 8.3% larger. In the measured cell, the relaxed fractional coordinates put every atom within 0.04 Å of its measured place."], "notes_on_the_results": {"notes": ["Relaxed RbTbSe₂: space group R-3m, 4 atoms in the primitive cell, 32.90 Å³ per atom, 5.08 g/cm³", "Neighbours: Rb has 6 Se at 3.53 Å [RbSe₆ octahedron, angles 75 to 105°]. Tb has 6 Se at 2.95 Å [TbSe₆ octahedron, angles 86 to 94°]. Se has 3 Tb at 2.95 Å and 3 Rb at 3.53 Å.", "Formation energy: −1.685 eV per atom, from bcc Rb (space group Im-3m), hcp Tb (space group P6_3/mmc) and trigonal Se (space group P3_121).", "Magnetism: no moments survive from a start with parallel spins. Tb's 4f moment is left out, since its 4f electrons are held in the core.", "Band gap (RPBE): 2.12 eV, indirect, from Γ to the zone-boundary point k = (0, 0.5, 1). The least direct gap is 2.79 eV, at a point near k = (0.32, 0, 1.4). Here k is in the reciprocal axes of the conventional cell."]}, "run_times": {"this_calculation": ["Our DFT code, RPBE single point, 2 runs (4 atoms): 3 s (338 k-points) and 4 s (100 k-points, spin-polarised) on 4 vCPUs (AMD EPYC).", "Our DFT code, RPBE relaxation (4 atoms, 100 k-points, 6 steps): 12 s on 4 vCPUs (AMD EPYC).", "Our DFT code, RPBE single point with band energies, 2 runs (4 atoms, 81 k-points): 2 s (bands at 19 k-points) and 3 s (bands at 51 k-points) on 4 vCPUs (AMD EPYC).", "Together these used 96 vCPU-seconds."]}}